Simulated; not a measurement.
{"formula": "NaTiSbO5", "space_group": "C2/c", "property": "Bader charges", "method": {"name": "r²SCAN, with Bader's analysis of the density", "program": "our DFT code", "known_error": "In our tests on over 100 crystals, our DFT code's and VASP's mean charges of an element differed by 0.01 e in the median, and by about 0.3 e at most, in perchlorates, where our DFT code's match a calculation with all the electrons."}, "notes": ["Sites are numbered by element in the order of the structure's list, and are given only where an element's atoms differ by 0.05 e or more.", "A Bader charge is not an oxidation state: in a salt it's usually smaller, and in an alloy it also counts how the atoms share the space.", "Our own script averages the atoms' charges, and gives any maximum of the density on a bond between two like atoms of a non-metal or metalloid to those atoms.", "The values leave out spin–orbit coupling.", "The remaining notes are on the crystal's structure and ground state.", "In a wide-gap oxide of Ti, V, Nb, Ta, Mo or W, the gap in r²SCAN is typically 0 to 15% below the measured edge of absorption, by our tests."], "structure": {"cell": {"a": 6.829, "b": 9.169, "c": 7.288, "beta": 113.37}, "sites": [["Na", "4e", 0, 0.3285, 0.25], ["Ti", "4e", 0, 0.6827, 0.25], ["Sb", "4a", 0, 0, 0], ["O", "4e", 0, 0.0772, 0.25], ["O", "8f", 0.1041, 0.1965, 0.6131], ["O", "8f", 0.1996, 0.4378, 0.9206]], "relaxed_in": "r²SCAN", "starting_structure": "a calculated one from the Alexandria database"}, "values": {"mean_charges_e": {"Na": 0.9, "Ti": 2.27, "Sb": 3.15, "O": -1.26}, "charges_of_unlike_sites_e": {"O1": -1.3, "O2": -1.25, "O3": -1.26}, "mean_basin_volumes_Å3": {"Na": 8.9, "Ti": 8.3, "Sb": 8.7, "O": 15.8}}, "ground_state": {"method": "r²SCAN", "program": "our DFT code", "energy_above_hull_meV_per_atom": 25, "magnetic_order": "none"}, "run_times": {"this_property": ["Our DFT code, r²SCAN single point with Bader charges (16 atoms, 192 k-points): 12 s on 16 vCPUs (Intel Xeon)."]}}